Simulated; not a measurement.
{"formula": "GaCr2Se4", "space_group": "Fd-3m", "property": "Bader charges", "method": {"name": "r²SCAN, with Bader's analysis of the density", "program": "our DFT code", "known_error": "In our tests on over 100 crystals, our DFT code's and VASP's mean charges of an element differed by 0.01 e in the median, and by about 0.3 e at most, in perchlorates, where our DFT code's match a calculation with all the electrons."}, "notes": ["A Bader charge is not an oxidation state: in a salt it's usually smaller, and in an alloy it also counts how the atoms share the space.", "Our own script averages the atoms' charges, and gives any maximum of the density on a bond between two like atoms of a non-metal or metalloid to those atoms.", "Electrons between the atoms, as in an electride, count as an atom's unless the density has a maximum there.", "The remaining notes are on the crystal's structure and ground state.", "Without a U, r²SCAN can turn an insulating sulfide or selenide with moments into a metal, as r²SCAN did GaV₄S₈ in our tests, though most such metals had no gap in HSE06 either.", "r²SCAN can give a metal moments that are too large, or that the real one lacks, and can choose the wrong order."], "values": {"mean_charges_e": {"Ga": 0.99, "Cr": 1.22, "Se": -0.86}, "mean_basin_volumes_Å3": {"Ga": 16.4, "Cr": 11.1, "Se": 28.1}}, "structure": {"origin_choice": 2, "cell": {"a": 10.647}, "sites": [["Ga", "8a", 0.125, 0.125, 0.125], ["Cr", "16d", 0.5, 0.5, 0.5], ["Se", "32e", 0.2591, 0.2591, 0.2591]], "relaxed_in": "r²SCAN", "starting_structure": "a calculated one from the Alexandria database"}, "ground_state": {"method": "r²SCAN", "program": "our DFT code", "energy_above_hull_meV_per_atom": 26, "magnetic_order": "ferromagnetic"}, "run_times": {"this_property": ["Our DFT code, r²SCAN single point with Bader charges (14 atoms, 7×7×7 k-mesh, spin-polarised): 24 s on 16 vCPUs (AMD EPYC)."]}}